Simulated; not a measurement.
{"step": "IrH* + H* → Ir* + H2*", "face": "IrSi(011)", "about": "Part of a network of reactions for the thermal atomic layer deposition of IrSi on itself. The slab was cut from the crystal at rev-vdW-DF2's lattice (a = 5.556, b = 3.295, c = 6.265 Å), and is 7.4 Å thick, with its lowest 50% of atoms held and Si outermost. In rev-vdW-DF2 it had the lowest surface energy, by only 1 to 3%, of 38 endings of 9 low-index faces that aren't polar, each in its smallest cell, at chemical potentials midway between those of the film's equilibria with its two neighbouring solids. In rev-vdW-DF2's tests of this slab with Cl, CO and an adatom, a finer k-mesh than the energies' moved an energy of adsorption by up to 0.03 eV (1.6%), and more held layers by 0.07 eV (4.1%), where the percentages are of those energies' mean size.", "method": "Plane-wave PAW DFT in our DFT code. rev-vdW-DF2 made the structures and vibrations, from starts that learned potentials proposed, and r²SCAN+rVV10, optB88-vdW and RPBE are single points on those structures. optB88-vdW is close kin to rev-vdW-DF2, so their agreement shows little, and RPBE has no dispersion, so it binds large fragments too weakly. A star marks what is adsorbed. Each fragment is alone in its cell on a clean face, where a film that grows is crowded and rough. Energies are electronic, with no zero-point energy unless they say so. The slab is Ir48Si48, with its lowest 48 atoms held, in a cell of 1.57 nm² by 27.5 Å, with a dipole correction. Its k-mesh is 2×2 shifted for structures and 2×2 shifted for energies, which are extrapolated from a Gaussian smearing of 0.2 eV. Each energy had a search for lower electronic states. rev-vdW-DF2's also tested for a magnet, and the other methods have spin only where it found one. Wavenumbers are with the slab held still, so by the reduced mass the stretch of a bond to one of its atoms is too low, by up to about half where that atom is much the lighter. Reactants and products are each at their lowest found, and apart, from runs that aren't among those timed here. For a metal complex that any cycle doses, a whole silane, H2, O2, O3 and N2O, that is only among the forms in which it lands from the gas. Atoms count as bonded within 1.22 times the sum of their covalent radii plus 0.1 Å, and hollows of different stacking aren't told apart.", "search": "The learned potential PET-MAD began 36 scans and 80 guesses with the bonds half made, and refined the lowest, which it also tried at 24 other places. Another learned potential climbed from 32 copies of the lowest tops. DFT tried 4 of the lowest paths, and a lower one may exist. Moves between sites and conformers are taken to be faster than the step. One calculator jumped between all these structures, which is the likely cause of any warning on its trajectory's energy.", "known_errors": ["Against 15 barriers of small molecules on Ru, Rh, Ir and NiAl, derived from measurements (three are those of functionals that match molecular beams, one of them RPBE), the mean absolute error was 0.41 eV (46% of the mean size) in rev-vdW-DF2, 0.50 (55%) in r²SCAN+rVV10, 0.35 (39%) in optB88-vdW and 0.16 (18%) in RPBE. On average rev-vdW-DF2 put the 7 from the gas 0.56 eV (77%) too low, the 5 splittings on the surface 0.29 eV (31%) too low and the 3 recombinations 0.28 eV (22%) too high. In rev-vdW-DF2, 29 differences between them of over 0.2 eV (0.87 on average) were 58% off, and 86% had the right sign. So rev-vdW-DF2 missed our pass mark (0.2 eV and 25%, with differences under 50% off and 85% right in sign). RPBE met it. Trends between faces are barely tested. No measured case had a halogen, a precursor or a large ligand, or was on Mo or a silicide.", "In all 26 whole reactions that were checked against tabulated enthalpies (of metal halides, carbonyls and RuO₄), all four methods put the way from the gaseous precursor to the film too far uphill, by a mean 1.6 to 1.9 eV a molecule (47% to 57% of the mean size). Their spread doesn't show this error, and how it's shared among the steps is unknown.", "A random 162 steps were searched again on PET-MAD alone, about three times as hard and from another seed. In rev-vdW-DF2 its top was over 0.1 eV lower (about 14% of a typical barrier) in 24, and that much higher in 11. Only 10 of the lower ones were converged saddles that lead to the products, and those were at most 0.5 eV lower.", "As a test of the program alone, VASP made r²SCAN+rVV10 single points on the same structures for 1099 steps of smaller fragments without spin. Its barriers differed from our DFT code's by a mean 0.004 eV (0.6% of their mean size), and by at most 0.03."], "outcome": "In DFT a rough band between a minimum of the reactants and one of the products showed no saddle above both, so the top is the highest minimum on it.", "top_above_the_reactants_eV": {"rev-vdW-DF2": 0.94, "r²SCAN+rVV10": 1.29, "optB88-vdW": 0.77, "RPBE": 0.7, "range": "0.59 eV, 64% of their mean size (0.52 eV without RPBE)"}, "reaction_energy_eV": {"rev-vdW-DF2": 0.9, "r²SCAN+rVV10": 1.23, "optB88-vdW": 0.73, "RPBE": 0.73, "range": "0.50 eV, 56% of their mean size (0.50 eV without RPBE)", "signs": "agree"}, "rates": {"about": "By transition-state theory, at kT/h over the highest in free energy of the top and the two sides, with no tunnelling, diffusion or count of equivalent paths. Where two fragments meet, a constant is per site, and is to be multiplied by both coverages. The adsorbate's atoms vibrate harmonically on a rigid slab, with imaginary modes and those under 50 cm⁻¹ raised to that, which understates the entropy of what is loosely bound.", "°C": [200, 300, 400], "forward": {"rev-vdW-DF2_zero_point_change_to_the_top_eV": -0.08, "rev-vdW-DF2_prefactor_over_the_top_at_300_°C_per_s": "4.5e+16", "log10_rate_constant_per_s": {"rev-vdW-DF2": [6.3, 8.1, 9.4], "r²SCAN+rVV10": [2.7, 5.1, 6.9], "optB88-vdW": [8.1, 9.6, 10.6], "RPBE": [8.1, 9.6, 10.7], "range": [5.4, 4.5, 3.8], "range_without_RPBE": [5.4, 4.5, 3.7]}}, "backward": "In every method its free energy only falls, so it's at the theory's ceiling of kT/h, about 1e13 per s."}, "in_rev-vdW-DF2": {"apart": {"IrH*": "Ir to 4 Ir and 2 Si", "H*": "H to 1 Ir", "Ir*": "Ir to 4 Ir and 2 Si", "H2*": "no bond to the slab"}, "along_the_path": {"before": {"eV_against_the_top_on_the_structures_mesh": -1.06, "parting_Ir1–H2_Å": 1.61, "forming_H2–H3_Å": 1.83, "bonded": "Ir to 4 Ir and 2 Si"}, "top": {"eV_against_the_top_on_the_structures_mesh": 0.0, "parting_Ir1–H2_Å": 5.96, "forming_H2–H3_Å": 0.75, "bonded": "Ir to 4 Ir and 2 Si"}, "after": {"eV_against_the_top_on_the_structures_mesh": 0.0, "parting_Ir1–H2_Å": 5.96, "forming_H2–H3_Å": 0.75, "bonded": "Ir to 4 Ir and 2 Si"}}, "at_the_top": {"bonds_to_the_slab_Å": {"Ir1–Si(s)": [2.25, 2.35], "Ir1–Ir(s)": [2.57, 2.66, 2.72, 2.83]}, "own_bonds_Å": {"H2–H3": 0.75}, "bader_charge_e": -0.9, "bader_charges_e": {"Ir1": -0.9, "H2": -0.0, "H3": -0.0}, "work_function_eV": {"clean": 4.95, "with_it": 4.91}, "d_band_centre_of_the_bonded_atoms_when_clean_eV": -2.11, "largest_move_of_a_slab_atom_Å": 0.6, "wavenumbers_cm-1": "102i 80i 31i 41 111 123 134 157 4300", "structure_Å": "Ir1 0.00 0.00 0.66; H2 2.40 3.50 4.84; H3 2.02 4.09 4.58; Si(s) -0.21 0.16 -1.67; Ir(s) 1.86 1.32 -0.72; Ir(s) -2.46 -0.21 -0.71; Ir(s) -0.51 -2.18 -0.61; Ir(s) -0.75 2.36 -0.46; Si(s) 1.89 -1.19 0.46"}}, "doubts": ["Some of these results are doubtful; see the notes after them."], "notes_on_the_results": {"doubts": ["The top has an imaginary mode, of 102i cm⁻¹, so a lower structure may lie near.", "The minimum just before the top, with the reactants side by side, lies 0.13 eV below them apart, so the barrier from there is that much higher."]}, "run_times": ["a search for a fragment's poses with the learned potential PET-MAD (98 atoms): 105 s on 16 vCPUs (AMD EPYC).", "a search for a step's saddles with the learned potential PET-MAD (99 atoms): 3,348 s on 16 vCPUs (AMD EPYC).", "rev-vdW-DF2 search for a saddle and its ends in our DFT code, with the learned potential PET-MAD choosing the steps, 2 runs (99 atoms): 696 to 2,892 s each on 16 vCPUs (AMD EPYC).", "rev-vdW-DF2 relaxation of a slab in our DFT code (96 atoms): 55 s on 16 vCPUs (AMD EPYC).", "rev-vdW-DF2 single point on a slab in our DFT code, with a search for lower electronic states, 3 runs (96 to 99 atoms): 26 to 448 s each on 16 vCPUs (AMD EPYC, Intel Xeon).", "r²SCAN+rVV10 single point on a slab in our DFT code, with a search for lower electronic states, 2 runs (96 to 99 atoms): 161 s each on 16 vCPUs (AMD EPYC).", "optB88-vdW single point on a slab in our DFT code, with a search for lower electronic states, 2 runs (96 to 99 atoms): 31 to 130 s each on 16 vCPUs (AMD EPYC, Intel Xeon).", "RPBE single point on a slab in our DFT code, with a search for lower electronic states, 2 runs (96 to 99 atoms): 26 to 91 s each on 16 vCPUs (AMD EPYC, Intel Xeon).", "searches for saddles and their ends with a learned potential, and not DFT (99 atoms): 8 s on one shared H100.", "rev-vdW-DF2 force constants of an adsorbate by finite differences in our DFT code (99 atoms): 442 s on 16 vCPUs (AMD EPYC)."]}